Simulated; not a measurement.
{"series": "Core levels of the products of the adsorption of Cr(CO)6 on the metals, nitrides and oxides that meet in selective deposition", "what_changes": "the surface", "about": "These values are gathered from the members' own records, and the series may have further members that aren't given here. A pair of members is compared in the methods that have both. The methods disagree on it if two put it in opposite orders, each by more than any stated margin, and it's otherwise too close to tell if one is within that margin. Signs are counted likewise. A percentage is null where the mean size is within the margin. Agreement between methods doesn't show that they're right.", "quantities": [{"quantity": "Cr 2p3/2 binding energy from the Fermi level, in eV", "methods_and_checks": ["Plane-wave PAW DFT in VASP 6.6.1, as the difference of total energies with and without a core hole, corrected on a surface for the hole's periodic images. Each functional takes the same structure, which r²SCAN+rVV10 in our DFT code relaxed, mostly from a learned potential's proposal. Each element's binding energies are tied to one measured line, so the functionals' agreement on their size shows little, and it's their changes between members that test them. The runs have a frozen core, and on our test molecules r²SCAN's 2p shifts of Al, Si, P and S were on average 6 to 7% larger than all-electron PySCF's, by up to 0.6 eV, and some metals' were off by as large a share or more. A small shift whose initial- and final-state parts nearly cancel can be off by a larger one. A member with unlike atoms of an element gives the sort that its note names. Unless the quantity names an element, that atom can be of another element from one member to the next, as the one that binds comes first. Outside metals each face has its own zero, its vacuum level, so a change of binding energy between faces includes that of their potentials, and spectra wouldn't show it as it stands. Members can differ in their site and coverage, and their own records have the known errors."], "members": [{"member": "bare Cu(111)", "note": "2p3/2 of Cr in C5CrO5, bonded to 5 C, and to 2 Cu of the surface; its sort is unchecked against measurements", "r²SCAN": 574.33, "RPBE": 574.38, "PBEsol": 574.31}, {"member": "bare Ru(0001)", "note": "2p3/2 of Cr in C4CrO4, bonded to 4 C, and to 3 Ru of the surface; its sort is unchecked against measurements", "r²SCAN": 573.67, "RPBE": 573.74, "PBEsol": 573.71}, {"member": "Ru(0001), with a quarter layer of O in hcp hollows (2×2)", "note": "2p3/2 of Cr in C5CrO5, bonded to 5 C, and to 3 Ru of the surface; its sort is unchecked against measurements", "r²SCAN": 574.04, "RPBE": 574.11, "PBEsol": 574.07}], "agreement": {"margin": 0.1, "all methods": {"on_each_member's_sign": {"agree": 3, "disagree": 0}, "on_each_pair's_order": {"agree": 3, "disagree": 0}}, "RPBE against r²SCAN": {"on_each_member's_sign": {"agree": 3, "disagree": 0}, "on_each_pair's_order": {"agree": 3, "disagree": 0}, "mean_difference": 0.0633, "mean_absolute_difference_as_percent_of_the_mean_size": 0.0, "mean_absolute_difference_in_changes_between_members_as_percent_of_their_mean_size": 3.0}, "PBEsol against r²SCAN": {"on_each_member's_sign": {"agree": 3, "disagree": 0}, "on_each_pair's_order": {"agree": 3, "disagree": 0}, "mean_difference": 0.0167, "mean_absolute_difference_as_percent_of_the_mean_size": 0.0, "mean_absolute_difference_in_changes_between_members_as_percent_of_their_mean_size": 9.1}}}, {"quantity": "shift from free Cr(CO)6's Cr bonded to 6 C, in eV", "methods_and_checks": ["Plane-wave PAW DFT in VASP 6.6.1, as the difference of total energies with and without a core hole, corrected on a surface for the hole's periodic images. Each functional takes the same structure, which r²SCAN+rVV10 in our DFT code relaxed, mostly from a learned potential's proposal. Each element's binding energies are tied to one measured line, so the functionals' agreement on their size shows little, and it's their changes between members that test them. The runs have a frozen core, and on our test molecules r²SCAN's 2p shifts of Al, Si, P and S were on average 6 to 7% larger than all-electron PySCF's, by up to 0.6 eV, and some metals' were off by as large a share or more. A small shift whose initial- and final-state parts nearly cancel can be off by a larger one. A member with unlike atoms of an element gives the sort that its note names. Unless the quantity names an element, that atom can be of another element from one member to the next, as the one that binds comes first. Outside metals each face has its own zero, its vacuum level, so a change of binding energy between faces includes that of their potentials, and spectra wouldn't show it as it stands. Members can differ in their site and coverage, and their own records have the known errors."], "members": [{"member": "bare Cu(111)", "note": "2p3/2 of Cr in C5CrO5, bonded to 5 C, and to 2 Cu of the surface; counted from free Cr(CO)6's Cr bonded to 6 C; its sort is unchecked against measurements", "r²SCAN": -2.48, "RPBE": -2.6, "PBEsol": -2.46}, {"member": "bare Ru(0001)", "note": "2p3/2 of Cr in C4CrO4, bonded to 4 C, and to 3 Ru of the surface; counted from free Cr(CO)6's Cr bonded to 6 C; its sort is unchecked against measurements", "r²SCAN": -2.95, "RPBE": -2.98, "PBEsol": -2.81}, {"member": "Ru(0001), with a quarter layer of O in hcp hollows (2×2)", "note": "2p3/2 of Cr in C5CrO5, bonded to 5 C, and to 3 Ru of the surface; counted from free Cr(CO)6's Cr bonded to 6 C; its sort is unchecked against measurements", "r²SCAN": -2.42, "RPBE": -2.46, "PBEsol": -2.32}], "agreement": {"margin": 0.1, "all methods": {"on_each_member's_sign": {"agree": 3, "disagree": 0}, "on_each_pair's_order": {"agree": 2, "disagree": 0, "too_close_to_tell": 1}}, "RPBE against r²SCAN": {"on_each_member's_sign": {"agree": 3, "disagree": 0}, "on_each_pair's_order": {"agree": 2, "disagree": 0, "too_close_to_tell": 1}, "mean_difference": -0.0633, "mean_absolute_difference_as_percent_of_the_mean_size": 2.4, "mean_absolute_difference_in_changes_between_members_as_percent_of_their_mean_size": 17.0}, "PBEsol against r²SCAN": {"on_each_member's_sign": {"agree": 3, "disagree": 0}, "on_each_pair's_order": {"agree": 2, "disagree": 0, "too_close_to_tell": 1}, "mean_difference": 0.0867, "mean_absolute_difference_as_percent_of_the_mean_size": 3.3, "mean_absolute_difference_in_changes_between_members_as_percent_of_their_mean_size": 22.6}}}, {"quantity": "C 1s binding energy from the Fermi level, in eV", "methods_and_checks": ["Plane-wave PAW DFT in VASP 6.6.1, as the difference of total energies with and without a core hole, corrected on a surface for the hole's periodic images. Each functional takes the same structure, which r²SCAN+rVV10 in our DFT code relaxed, mostly from a learned potential's proposal. Each element's binding energies are tied to one measured line, so the functionals' agreement on their size shows little, and it's their changes between members that test them. The runs have a frozen core, and on our test molecules r²SCAN's 2p shifts of Al, Si, P and S were on average 6 to 7% larger than all-electron PySCF's, by up to 0.6 eV, and some metals' were off by as large a share or more. A small shift whose initial- and final-state parts nearly cancel can be off by a larger one. A member with unlike atoms of an element gives the sort that its note names. Unless the quantity names an element, that atom can be of another element from one member to the next, as the one that binds comes first. Outside metals each face has its own zero, its vacuum level, so a change of binding energy between faces includes that of their potentials, and spectra wouldn't show it as it stands. Members can differ in their site and coverage, and their own records have the known errors."], "members": [{"member": "bare Cu(111)", "note": "1s of C in CO, bonded to O, and to Cu of the surface; its sort is unchecked against measurements", "r²SCAN": 286.17, "RPBE": 285.97, "PBEsol": 286.21}, {"member": "bare Ru(0001)", "note": "1s of C in CO, bonded to O, and to 3 Ru of the surface; its sort is unchecked against measurements", "r²SCAN": 285.01, "RPBE": 284.98, "PBEsol": 285.18}, {"member": "Ru(0001), with a quarter layer of O in hcp hollows (2×2)", "note": "1s of C in C5CrO5, bonded to O and Cr, and to 3 Ru of the surface; its sort is unchecked against measurements", "r²SCAN": 285.3, "RPBE": 285.29, "PBEsol": 285.5}], "agreement": {"margin": 0.1, "all methods": {"on_each_member's_sign": {"agree": 3, "disagree": 0}, "on_each_pair's_order": {"agree": 3, "disagree": 0}}, "RPBE against r²SCAN": {"on_each_member's_sign": {"agree": 3, "disagree": 0}, "on_each_pair's_order": {"agree": 3, "disagree": 0}, "mean_difference": -0.08, "mean_absolute_difference_as_percent_of_the_mean_size": 0.0, "mean_absolute_difference_in_changes_between_members_as_percent_of_their_mean_size": 16.4}, "PBEsol against r²SCAN": {"on_each_member's_sign": {"agree": 3, "disagree": 0}, "on_each_pair's_order": {"agree": 3, "disagree": 0}, "mean_difference": 0.137, "mean_absolute_difference_as_percent_of_the_mean_size": 0.0, "mean_absolute_difference_in_changes_between_members_as_percent_of_their_mean_size": 13.8}}}, {"quantity": "shift from free Cr(CO)6's C bonded to O and Cr, in eV", "methods_and_checks": ["Plane-wave PAW DFT in VASP 6.6.1, as the difference of total energies with and without a core hole, corrected on a surface for the hole's periodic images. Each functional takes the same structure, which r²SCAN+rVV10 in our DFT code relaxed, mostly from a learned potential's proposal. Each element's binding energies are tied to one measured line, so the functionals' agreement on their size shows little, and it's their changes between members that test them. The runs have a frozen core, and on our test molecules r²SCAN's 2p shifts of Al, Si, P and S were on average 6 to 7% larger than all-electron PySCF's, by up to 0.6 eV, and some metals' were off by as large a share or more. A small shift whose initial- and final-state parts nearly cancel can be off by a larger one. A member with unlike atoms of an element gives the sort that its note names. Unless the quantity names an element, that atom can be of another element from one member to the next, as the one that binds comes first. Outside metals each face has its own zero, its vacuum level, so a change of binding energy between faces includes that of their potentials, and spectra wouldn't show it as it stands. Members can differ in their site and coverage, and their own records have the known errors."], "members": [{"member": "bare Cu(111)", "note": "1s of C in CO, bonded to O, and to Cu of the surface; counted from free Cr(CO)6's C bonded to O and Cr; its sort is unchecked against measurements", "r²SCAN": -2.54, "RPBE": -2.64, "PBEsol": -2.43}, {"member": "bare Ru(0001)", "note": "1s of C in CO, bonded to O, and to 3 Ru of the surface; counted from free Cr(CO)6's C bonded to O and Cr; its sort is unchecked against measurements", "r²SCAN": -3.5, "RPBE": -3.37, "PBEsol": -3.21}, {"member": "Ru(0001), with a quarter layer of O in hcp hollows (2×2)", "note": "1s of C in C5CrO5, bonded to O and Cr, and to 3 Ru of the surface; counted from free Cr(CO)6's C bonded to O and Cr; its sort is unchecked against measurements", "r²SCAN": -3.05, "RPBE": -2.91, "PBEsol": -2.76}], "agreement": {"margin": 0.1, "all methods": {"on_each_member's_sign": {"agree": 3, "disagree": 0}, "on_each_pair's_order": {"agree": 3, "disagree": 0}}, "RPBE against r²SCAN": {"on_each_member's_sign": {"agree": 3, "disagree": 0}, "on_each_pair's_order": {"agree": 3, "disagree": 0}, "mean_difference": 0.0567, "mean_absolute_difference_as_percent_of_the_mean_size": 4.1, "mean_absolute_difference_in_changes_between_members_as_percent_of_their_mean_size": 25.0}, "PBEsol against r²SCAN": {"on_each_member's_sign": {"agree": 3, "disagree": 0}, "on_each_pair's_order": {"agree": 3, "disagree": 0}, "mean_difference": 0.23, "mean_absolute_difference_as_percent_of_the_mean_size": 7.6, "mean_absolute_difference_in_changes_between_members_as_percent_of_their_mean_size": 18.8}}}, {"quantity": "O 1s binding energy from the Fermi level, in eV", "methods_and_checks": ["Plane-wave PAW DFT in VASP 6.6.1, as the difference of total energies with and without a core hole, corrected on a surface for the hole's periodic images. Each functional takes the same structure, which r²SCAN+rVV10 in our DFT code relaxed, mostly from a learned potential's proposal. Each element's binding energies are tied to one measured line, so the functionals' agreement on their size shows little, and it's their changes between members that test them. The runs have a frozen core, and on our test molecules r²SCAN's 2p shifts of Al, Si, P and S were on average 6 to 7% larger than all-electron PySCF's, by up to 0.6 eV, and some metals' were off by as large a share or more. A small shift whose initial- and final-state parts nearly cancel can be off by a larger one. A member with unlike atoms of an element gives the sort that its note names. Unless the quantity names an element, that atom can be of another element from one member to the next, as the one that binds comes first. Outside metals each face has its own zero, its vacuum level, so a change of binding energy between faces includes that of their potentials, and spectra wouldn't show it as it stands. Members can differ in their site and coverage, and their own records have the known errors."], "members": [{"member": "bare Cu(111)", "note": "1s of O in C5CrO5, bonded to C; its sort is unchecked against measurements", "r²SCAN": 532.19, "RPBE": 532.14, "PBEsol": 532.19}, {"member": "bare Ru(0001)", "note": "1s of O in C4CrO4, bonded to C, and to Ru of the surface; the mean of 1 at 530.88 and 1 at 531.34 in r²SCAN; its sort is unchecked against measurements", "r²SCAN": 531.11, "RPBE": 531.11, "PBEsol": 531.26}, {"member": "Ru(0001), with a quarter layer of O in hcp hollows (2×2)", "note": "1s of O in C5CrO5, bonded to C, and to Ru of the surface; its sort is unchecked against measurements", "r²SCAN": 531.26, "RPBE": 531.27, "PBEsol": 531.4}], "agreement": {"margin": 0.1, "all methods": {"on_each_member's_sign": {"agree": 3, "disagree": 0}, "on_each_pair's_order": {"agree": 3, "disagree": 0}}, "RPBE against r²SCAN": {"on_each_member's_sign": {"agree": 3, "disagree": 0}, "on_each_pair's_order": {"agree": 3, "disagree": 0}, "mean_difference": -0.0133, "mean_absolute_difference_as_percent_of_the_mean_size": 0.0, "mean_absolute_difference_in_changes_between_members_as_percent_of_their_mean_size": 5.6}, "PBEsol against r²SCAN": {"on_each_member's_sign": {"agree": 3, "disagree": 0}, "on_each_pair's_order": {"agree": 3, "disagree": 0}, "mean_difference": 0.0967, "mean_absolute_difference_as_percent_of_the_mean_size": 0.0, "mean_absolute_difference_in_changes_between_members_as_percent_of_their_mean_size": 13.9}}}, {"quantity": "shift from free Cr(CO)6's O bonded to C, in eV", "methods_and_checks": ["Plane-wave PAW DFT in VASP 6.6.1, as the difference of total energies with and without a core hole, corrected on a surface for the hole's periodic images. Each functional takes the same structure, which r²SCAN+rVV10 in our DFT code relaxed, mostly from a learned potential's proposal. Each element's binding energies are tied to one measured line, so the functionals' agreement on their size shows little, and it's their changes between members that test them. The runs have a frozen core, and on our test molecules r²SCAN's 2p shifts of Al, Si, P and S were on average 6 to 7% larger than all-electron PySCF's, by up to 0.6 eV, and some metals' were off by as large a share or more. A small shift whose initial- and final-state parts nearly cancel can be off by a larger one. A member with unlike atoms of an element gives the sort that its note names. Unless the quantity names an element, that atom can be of another element from one member to the next, as the one that binds comes first. Outside metals each face has its own zero, its vacuum level, so a change of binding energy between faces includes that of their potentials, and spectra wouldn't show it as it stands. Members can differ in their site and coverage, and their own records have the known errors."], "members": [{"member": "bare Cu(111)", "note": "1s of O in C5CrO5, bonded to C; counted from free Cr(CO)6's O bonded to C; its sort is unchecked against measurements", "r²SCAN": -2.87, "RPBE": -2.93, "PBEsol": -2.78}, {"member": "bare Ru(0001)", "note": "1s of O in C4CrO4, bonded to C, and to Ru of the surface; the mean of 1 at -3.99 and 1 at -3.52 in r²SCAN; counted from free Cr(CO)6's O bonded to C; its sort is unchecked against measurements", "r²SCAN": -3.76, "RPBE": -3.7, "PBEsol": -3.47}, {"member": "Ru(0001), with a quarter layer of O in hcp hollows (2×2)", "note": "1s of O in C5CrO5, bonded to C, and to Ru of the surface; counted from free Cr(CO)6's O bonded to C; its sort is unchecked against measurements", "r²SCAN": -3.44, "RPBE": -3.39, "PBEsol": -3.19}], "agreement": {"margin": 0.1, "all methods": {"on_each_member's_sign": {"agree": 3, "disagree": 0}, "on_each_pair's_order": {"agree": 3, "disagree": 0}}, "RPBE against r²SCAN": {"on_each_member's_sign": {"agree": 3, "disagree": 0}, "on_each_pair's_order": {"agree": 3, "disagree": 0}, "mean_difference": 0.0167, "mean_absolute_difference_as_percent_of_the_mean_size": 1.7, "mean_absolute_difference_in_changes_between_members_as_percent_of_their_mean_size": 13.5}, "PBEsol against r²SCAN": {"on_each_member's_sign": {"agree": 3, "disagree": 0}, "on_each_pair's_order": {"agree": 3, "disagree": 0}, "mean_difference": 0.21, "mean_absolute_difference_as_percent_of_the_mean_size": 6.3, "mean_absolute_difference_in_changes_between_members_as_percent_of_their_mean_size": 22.5}}}, {"quantity": "shift from the substrate's own line, of a surface atom that the species has changed, in eV", "methods_and_checks": ["Plane-wave PAW DFT in VASP 6.6.1, as the difference of total energies with and without a core hole, corrected on a surface for the hole's periodic images. Each functional takes the same structure, which r²SCAN+rVV10 in our DFT code relaxed, mostly from a learned potential's proposal. Each element's binding energies are tied to one measured line, so the functionals' agreement on their size shows little, and it's their changes between members that test them. The runs have a frozen core, and on our test molecules r²SCAN's 2p shifts of Al, Si, P and S were on average 6 to 7% larger than all-electron PySCF's, by up to 0.6 eV, and some metals' were off by as large a share or more. A small shift whose initial- and final-state parts nearly cancel can be off by a larger one. A member with unlike atoms of an element gives the sort that its note names. Unless the quantity names an element, that atom can be of another element from one member to the next, as the one that binds comes first. Outside metals each face has its own zero, its vacuum level, so a change of binding energy between faces includes that of their potentials, and spectra wouldn't show it as it stands. Members can differ in their site and coverage, and their own records have the known errors."], "members": [{"member": "bare Cu(111)", "note": "2p3/2 of surface Cu bonded to 9 Cu, and to C of the species; the mean of 2 at -0.14 and 1 at 0.64 in r²SCAN; its sort is unchecked against measurements", "r²SCAN": 0.12, "RPBE": 0.11, "PBEsol": 0.11}, {"member": "bare Ru(0001)", "note": "3d5/2 of surface Ru bonded to 9 Ru, and to C of the species; its sort is unchecked against measurements", "r²SCAN": -0.39, "RPBE": -0.38, "PBEsol": -0.36}, {"member": "Ru(0001), with a quarter layer of O in hcp hollows (2×2)", "note": "3d5/2 of surface Ru bonded to 9 Ru, and to C of the species; its sort is unchecked against measurements", "r²SCAN": -0.19, "RPBE": -0.18, "PBEsol": -0.19}], "agreement": {"margin": 0.1, "all methods": {"on_each_member's_sign": {"agree": 3, "disagree": 0}, "on_each_pair's_order": {"agree": 3, "disagree": 0}}, "RPBE against r²SCAN": {"on_each_member's_sign": {"agree": 3, "disagree": 0}, "on_each_pair's_order": {"agree": 3, "disagree": 0}, "mean_difference": 0.00333, "mean_absolute_difference_as_percent_of_the_mean_size": 4.3, "mean_absolute_difference_in_changes_between_members_as_percent_of_their_mean_size": 3.9}, "PBEsol against r²SCAN": {"on_each_member's_sign": {"agree": 3, "disagree": 0}, "on_each_pair's_order": {"agree": 3, "disagree": 0}, "mean_difference": 0.00667, "mean_absolute_difference_as_percent_of_the_mean_size": 5.7, "mean_absolute_difference_in_changes_between_members_as_percent_of_their_mean_size": 7.8}}}]}